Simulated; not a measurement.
{"formula": "Hf5NbN6", "space_group": "C2/m", "property": "Bader charges", "method": {"name": "r²SCAN, with Bader's analysis of the density", "program": "our DFT code", "known_error": "In our tests on over 100 crystals, our DFT code's and VASP's mean charges of an element differed by 0.01 e in the median, and by about 0.3 e at most, in perchlorates, where our DFT code's match a calculation with all the electrons."}, "notes": ["A Bader charge is not an oxidation state: in a salt it's usually smaller, and in an alloy it also counts how the atoms share the space.", "Our own script averages the atoms' charges, and gives any maximum of the density on a bond between two like atoms of a non-metal or metalloid to those atoms.", "Electrons between the atoms, as in an electride, count as an atom's unless the density has a maximum there.", "The values leave out spin–orbit coupling."], "values": {"mean_charges_e": {"Hf": 2.1, "Nb": 1.38, "N": -1.98}, "mean_basin_volumes_Å3": {"Hf": 10.8, "Nb": 13.2, "N": 11.8}}, "structure": {"cell": {"a": 5.534, "b": 9.577, "c": 5.505, "beta": 109.23}, "sites": [["Hf", "2a", 0, 0, 0], ["Hf", "4g", 0, 0.3389, 0], ["Hf", "4h", 0, 0.166, 0.5], ["Nb", "2d", 0, 0.5, 0.5], ["N", "4i", 0.2411, 0, 0.7525], ["N", "8j", 0.2429, 0.1721, 0.244]], "relaxed_in": "r²SCAN", "starting_structure": "a calculated one from the Alexandria database"}, "ground_state": {"method": "r²SCAN", "program": "our DFT code", "energy_above_hull_meV_per_atom": 43, "magnetic_order": "none"}, "run_times": {"this_property": ["Our DFT code, r²SCAN single point with Bader charges (12 atoms, 9×9×9 k-mesh): 24 s on 16 vCPUs (AMD EPYC)."]}}